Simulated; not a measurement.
{"formula": "ThGaAl", "space_group": "P-6m2", "property": "orbital make-up of the electronic states", "method": {"name": "r²SCAN, with Löwdin's projections of the states", "program": "our DFT code", "known_error": "In our tests on 61 crystals, our DFT code and VASP agreed within 0.05 eV on a centre and 1 point on a share nine times in ten, but another choice of orbitals often changes a share by 10 to 60% of itself, and typically moves a centre by 0.1 eV, or by 0.3 for an early metal's d and 0.7 for a metal's p."}, "notes": ["Our DFT code projects the states on free atoms' orbitals, made orthogonal by Löwdin's method, and our own script averages over energy, so counts and shares are approximate.", "A shell's centre is the mean energy of the middle 80% of its filled states, over all its element's atoms, and its marks are the means around their 10% and 90% points. Its count includes its share of the bonds, so a formally empty shell has one too.", "Energies are from the Fermi level, and states are counted down to −12 eV, or −17 for Th 6d, Ga 4s, Ga 4p and Al 3p. A shell may have gaps between its marks, so its centre is a mean and needn't be a level. Weight in a distant band can pull a mark far out, and the centre too.", "Densities of states are of both spins, and are converged to about 5%, except beside narrow peaks and in dips. Those at the Fermi level are averaged over about 0.1 eV, so beside a steep edge they take in its tail.", "The rest of the states lies in shells that aren't named, such as most elements' outer s, or in no orbital, as between the atoms. Most metals' empty p shells aren't projected on, so their neighbours' counts and shares take in part of that weight.", "The d shell of Th is wide enough to take in part of the neighbours' states, so its weight in the filled states and at the Fermi level can be too high.", "The f shell of Th is empty in the free atom, so its count is mixed in from other states, and its weight in the filled states and at the Fermi level depends much on the projection.", "These states are calculated without spin–orbit coupling, which would split Th 5f and Th 6d."], "structure": {"cell": {"a": 4.291, "c": 4.272}, "sites": [["Th", "1a", 0, 0, 0], ["Ga", "1d", "1/3", "2/3", 0.5], ["Al", "1f", "2/3", "1/3", 0.5]], "relaxed_in": "r²SCAN", "starting_structure": "a calculated one from the Alexandria database"}, "values": {"filled_shells": {"Th 6d": {"electrons_per_atom": 2.9, "centre_eV": -2.21, "lower_mark_eV": -6.5, "upper_mark_eV": -0.7}, "Th 5f": {"electrons_per_atom": 0.3, "centre_eV": -1.81, "lower_mark_eV": -4.9, "upper_mark_eV": -0.5}, "Ga 4s": {"electrons_per_atom": 0.9, "centre_eV": -7.39, "lower_mark_eV": -8.8, "upper_mark_eV": -4.1}, "Ga 4p": {"electrons_per_atom": 2.3, "centre_eV": -2.83, "lower_mark_eV": -6.0, "upper_mark_eV": -1.2}, "Al 3p": {"electrons_per_atom": 2.0, "centre_eV": -3.03, "lower_mark_eV": -7.5, "upper_mark_eV": -1.1}}, "states_at_the_fermi_level_per_eV_per_atom": 0.18, "mean_states_per_eV_per_atom_in_ranges_from_the_fermi_level": {"−1.5 to 0 eV": 0.55, "−0.3 to 0 eV": 0.1, "0 to 0.3 eV": 0.33, "0 to 1.5 eV": 0.91}, "shares_at_the_fermi_level_percent": {"Th 6d": 44, "Th 5f": 23, "Al 3p": 14, "Ga 4p": 9, "Ga 4s": 3, "the rest": 8}, "states_at_the_fermi_level_per_eV_per_atom_of_its_element": {"Th 6d": 0.24, "Th 5f": 0.13, "Ga 4s": 0.015, "Ga 4p": 0.051, "Al 3p": 0.074}}, "ground_state": {"method": "r²SCAN", "program": "our DFT code", "energy_above_hull_meV_per_atom": 0, "magnetic_order": "none"}, "notes_on_the_results": {"notes": ["Within 1.5 eV of the Fermi level the density of states, per eV and atom and averaged over about 0.1 eV, is highest (1.72) at the upper end of that range. Within 1.5 eV of the Fermi level it is lowest (0.095) at −0.15 eV."]}, "run_times": {"this_property": ["Our DFT code, r²SCAN single point with density of states (3 atoms, 800 k-points, 4,860-point k-mesh for the density of states): 16 s on 4 vCPUs (Intel Xeon)."]}}